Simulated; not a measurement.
{"subject": "Diffusion of one Co adatom on Cu(100) under 3% of biaxial tension", "series": ["Adatoms on Cu(100) under 3% of biaxial tension, in which the adatom changes", "Co adatoms on Cu(100), under strain, in which the biaxial strain changes"], "substrate": "The cell has Cu₈₀ and one adatom, in 10.37 × 10.37 Å at 90°, and is 22.6 Å high. It was cut from the fcc crystal (a = 3.561 Å in r²SCAN+rVV10), with close-packed rows along x, and its lowest 32 atoms are held. The clean slab was relaxed in each semilocal method, also from one random shake, which found nothing lower by over 0.02 eV. No other reconstruction was tried, whatever the real face does.", "method": {"r²SCAN+rVV10": "Plane-wave PAW in the DFT code, with a cutoff of 510 eV (the middle of a smooth one), 3 × 3 k-points centred on Γ, Gaussian smearing of 0.15 eV extrapolated to zero, and a dipole correction. Spin is collinear, with a free moment. Each site and saddle is converged to 0.03 eV/Å on DFT's own forces, and each saddle's DFT curvature along its path is negative or nearly zero, unless a doubt says otherwise. Forces had an SCF tolerance of 1e-6 eV an atom, which is looser than the default. Each energy had the default, and the program's search for lower electronic states.", "PBEsol": "Converged in the same way at its own lattice constant (+0.1%), with a cutoff of 420 eV. Its points began at r²SCAN+rVV10's, and it had no search of its own for other sites or paths.", "RPBE": "Converged in the same way at its own lattice constant (+3.2%), with a cutoff of 420 eV. Its points began at r²SCAN+rVV10's, and it had no search of its own for other sites or paths.", "search": "The learned potential PET-OMat-S v1.0.0, corrected to this case's 22 r²SCAN+rVV10 points, proposed the structures. From 5 unlike places it found 1 site and traced 1 path between sites, and 2 exchanges with one surface atom, of which DFT followed the lowest if it came within about 0.6 eV of the hops. Every energy here is DFT's, but which sites a saddle joins, and the stability of each point in other directions, rest on that corrected potential.", "left_out": "The energies have no zero-point or thermal part, and no spin–orbit coupling. The cell is neutral, and the surface has no defects but those named."}, "known_errors": ["No measurement on a strained, capped, alloyed or partly covered metal was compared. Against 87 measured barriers on flat faces, mostly of metals, r²SCAN+rVV10's median error is 26% (0.08 eV), more often too high than too low, which misses our mark of 20%. Between cases that share an adatom or a substrate and differ by over 0.1 eV, it has the right order in 169 of 186 pairs, with a mean error of 47% of the mean difference. The measurements have errors too, and those of different laboratories sometimes differ severalfold. On the 67 that all three have, the median errors are 25% in r²SCAN+rVV10, 26% in PBEsol and 19% in RPBE.", "Against 26 measured adsorption energies of metal atoms, nearly all on metals, r²SCAN+rVV10's median error is 26% (0.53 eV; always guessing the measured median gives 15%), and it binds too strongly in 21. That misses our mark of 10%.", "A harder search from other starts, begun on another potential, was made for 24 random cases of this sort. It changed none of 31 barriers by over 0.03 eV, and 2 more had a value in only one of the searches. Rearranged structures are only met by chance, and it met one over 0.1 eV below the usual search's lowest in 1 of those cases. In one its lowest site was 1.6 eV (20%) higher.", "In 15 random cases on flat metals, two more layers with a finer k-mesh and more vacuum changed barriers by a mean of 0.01 eV (2% of their mean size) and at most 0.03 eV, and adsorption energies by a mean of 0.04 eV (1% or less of their mean size) and at most 0.14 eV. In 1 case the larger cell gave no barrier. In one more the two cells' lowest sites were unlike structures, 2.8 eV apart.", "In 11 random cases on flat metals, a wider cell changed barriers by a mean of 0.01 eV (3% of their mean size) and at most 0.07 eV, and adsorption energies by a mean of 0.04 eV (1% of their mean size) and at most 0.11 eV. In one more the two cells' lowest sites were unlike structures, 1.1 eV apart."], "meanings": "An adsorption energy is from the clean slab and the free atom, and is negative where the atom binds. A barrier for hopping is the highest saddle on the lowest route that was found from the adatom's lowest site to a copy of it, less that site's energy. A structure counts as rearranged, and not as a site, if an atom of the slab has left its place, or if the adatom lies over 2 Å below where it would touch the slab from above (by covalent radii). In an exchange the adatom takes a surface atom's place, and that atom becomes the adatom. Its barrier also counts from the lowest site.", "energies_eV": {"barrier for hopping, in the easiest direction": {"r²SCAN+rVV10": 0.692, "PBEsol": 0.829, "RPBE": 0.633}, "barrier for exchange with a surface atom": {"r²SCAN+rVV10": 0.627, "PBEsol": 0.481, "RPBE": 0.426}, "adsorption energy": {"r²SCAN+rVV10": -3.478, "PBEsol": -3.783, "RPBE": -2.689}}, "agreement_between_methods": ["The barrier for hopping spans 0.196 eV among these 3 methods, or 27% of their mean size.", "The adsorption energy spans 1.094 eV among these 3 methods, or 33% of their mean size.", "Of the easiest hop and exchange, exchange is lower in r²SCAN+rVV10, PBEsol and RPBE.", "They agree on the sign of each energy that more than one of them gives."], "rates_per_second": {"about": "At 25, 100, 250 and 400 °C, for crossing one copy of that saddle from the site that its barrier counts from, by transition-state theory with no tunnelling or recrossing. Every method takes r²SCAN+rVV10's prefactors, which treat the adatom alone, on a held slab, as a quantum harmonic oscillator. The prefactors haven't been checked against measurements, and an error of 0.1 eV in a barrier changes a rate 49-fold at 25 °C and 5.6-fold at 400 °C.", "hopping, in the easiest direction": {"prefactor": "4.0e12, 3.9e12, 3.9e12, 3.9e12 (from vibrations of 4.3, 4.3 and 5.1 THz at the site, and 4.2 and 5.8 THz across the saddle)", "r²SCAN+rVV10": "8.0e0, 1.8e3, 8.5e5, 2.6e7", "PBEsol": "3.8e-2, 2.5e1, 4.1e4, 2.4e6", "RPBE": "7.9e1, 1.1e4, 3.1e6, 7.2e7", "fastest_over_slowest": "2.1e3, 4.4e2, 77, 29"}, "exchange with a surface atom": {"prefactor": "4.0e12, 3.9e12, 3.9e12, 3.9e12 (assumed to be that for hopping in the easiest direction, so these rates may be tenfold off or more)", "r²SCAN+rVV10": "1.0e2, 1.3e4, 3.6e6, 7.9e7", "PBEsol": "2.9e4, 1.3e6, 9.1e7, 9.8e8", "RPBE": "2.5e5, 7.0e6, 3.1e8, 2.5e9", "fastest_over_slowest": "2.5e3, 5.2e2, 86, 32"}}, "routes_in_r²SCAN+rVV10": {"barrier for hopping, in the easiest direction": "Routes of this height span the whole plane. On the corrected potential one of them has 1 move, of 2.6 Å, and advances by (-2.6, 0.0) Å.", "barrier for exchange with a surface atom": "On the corrected potential the Cu atom that is pushed out ends 3.7 Å from where the adatom was."}, "sites_and_saddles_in_r²SCAN+rVV10": {"lowest site": {"place": "a fourfold hollow", "nearest_neighbours_A": "4 Cu at 2.39", "height_over_the_clean_slab's_outermost_atom_A": 1.48, "most_displaced_atom_of_the_slab": "Cu, by 0.06 Å", "adatom's_Bader_charge_e": 0.14, "adatom's_Hirshfeld_moment_muB": 2.1, "cell's_moment_muB": 2.04, "change_in_the_work_function_eV": -0.18, "atoms_around_the_adatom_A": "Co 0.00 0.00 0.00; Cu -1.34 -1.33 -1.47; Cu 1.34 -1.33 -1.47; Cu -1.34 1.34 -1.47; Cu 1.34 1.34 -1.47; Cu 0.00 0.00 -3.11; Cu 0.00 -2.60 -3.14; Cu -2.60 0.00 -3.14; Cu 2.60 0.00 -3.14; Cu 0.00 2.60 -3.13"}, "saddle of the hop": {"energy_over_the_lowest_site_eV": 0.692, "place": "a bridge", "nearest_neighbours_A": "2 Cu at 2.30", "height_over_the_clean_slab's_outermost_atom_A": 1.74, "most_displaced_atom_of_the_slab": "Cu, by 0.13 Å", "adatom's_Bader_charge_e": 0.16, "adatom's_Hirshfeld_moment_muB": 2.15, "cell's_moment_muB": 2.06, "change_in_the_work_function_eV": -0.31, "adatom's_rough_share_of_the_motion_along_the_path": 0.94, "atoms_around_the_adatom_A": "Co 0.00 0.00 0.00; Cu 0.00 -1.39 -1.83; Cu 0.00 1.39 -1.83; Cu -2.53 -1.28 -1.68; Cu 2.53 -1.29 -1.68; Cu 2.53 1.29 -1.68; Cu -2.53 1.29 -1.68; Cu 1.31 0.00 -3.42; Cu -1.31 0.00 -3.42"}, "saddle of the exchange": {"energy_over_the_lowest_site_eV": 0.627, "nearest_neighbours_A": "1 Cu at 2.29, 1 Cu at 2.30, 1 Cu at 2.31, 1 Cu at 2.41, 1 Cu at 2.52", "height_over_the_clean_slab's_outermost_atom_A": 0.73, "most_displaced_atom_of_the_slab": "Cu, by 1.22 Å, with its neighbours 1 Co at 2.29, 2 Cu at 2.29, 1 Cu at 2.39, 1 Cu at 2.61 Å", "adatom's_Bader_charge_e": 0.13, "adatom's_Hirshfeld_moment_muB": 1.99, "cell's_moment_muB": 2.12, "change_in_the_work_function_eV": 0.05, "adatom's_rough_share_of_the_motion_along_the_path": 0.43, "atoms_around_the_adatom_A": "Co 0.00 0.00 0.00; Cu -1.62 -1.61 -0.13; Cu 1.97 -0.98 -0.68; Cu -0.99 1.97 -0.69; Cu 0.43 0.45 -2.33; Cu 1.71 1.72 -0.69; Cu 0.36 -2.08 -2.22; Cu -2.11 0.39 -2.23; Cu -0.79 -3.66 -0.70; Cu -3.67 -0.78 -0.71; Cu 3.01 0.45 -2.39; Cu -2.18 -2.16 -2.38; Cu 0.43 3.03 -2.40; Cu 1.75 -3.49 -0.73; Cu -3.50 1.76 -0.73"}, "end of the exchange": {"nearest_neighbours_A": "1 Cu at 2.40, 1 Cu at 2.49, 2 Cu at 2.52, 1 Cu at 2.54, 2 Cu at 2.57, 2 Cu at 2.67", "height_over_the_clean_slab's_outermost_atom_A": 0.08, "most_displaced_atom_of_the_slab": "Cu, by 2.40 Å, with its neighbours 1 Cu at 2.36, 2 Cu at 2.38, 1 Co at 2.40 Å", "place": "in the place of the atom that it pushed out", "adatom's_Bader_charge_e": 0.2, "adatom's_Hirshfeld_moment_muB": 1.95, "cell's_moment_muB": 2.05, "change_in_the_work_function_eV": -0.12, "atoms_around_the_adatom_A": "Co 0.00 0.00 0.00; Cu -1.38 -1.37 1.40; Cu 1.26 1.26 -1.74; Cu 1.26 -1.33 -1.73; Cu -1.33 1.26 -1.73; Cu -1.34 -1.34 -1.70; Cu -0.04 2.56 -0.08; Cu 2.56 -0.03 -0.08; Cu 0.00 -2.67 -0.05; Cu -2.67 0.00 -0.05; Cu -0.04 -0.04 -3.43; Cu 2.54 2.54 -0.09; Cu 2.55 -2.62 -0.08; Cu -2.62 2.55 -0.08; Cu -2.68 -2.68 -0.07"}}, "clean_surface": {"work_function_eV": {"r²SCAN+rVV10": 4.54, "PBEsol": 4.58, "RPBE": 4.27}, "top_layer's_d_band_centre_from_the_Fermi_level_eV": {"r²SCAN+rVV10": {"Cu": -2.43}}}, "free_atom": {"moment_muB": {"r²SCAN+rVV10": 3.0, "PBEsol": 3.0, "RPBE": 3.0}}, "run_times": ["r²SCAN+rVV10 relaxation of a bulk metal in the DFT code (1 atoms): 8 s on 8 vCPUs (AMD EPYC).", "r²SCAN+rVV10 relaxation of a clean slab (80 atoms): 387 s on 16 vCPUs (AMD EPYC).", "search for sites and paths on the learned potential PET-OMat-S v1.0.0 (81 atoms): 86 s on 8 vCPUs (AMD EPYC).", "r²SCAN+rVV10 single points that steer the search in the DFT code, 4 runs (81 atoms): 425 to 1,253 s each on 16 vCPUs (AMD EPYC, AMD EPYC 9755, Intel Xeon, Intel Xeon 6975P-C).", "search for sites and paths on the learned potential PET-OMat-S v1.0.0, corrected to the DFT points so far, 2 runs (81 atoms): 208 to 237 s each on 8 vCPUs (AMD EPYC).", "r²SCAN+rVV10 points that settle a minimum, and its search for lower states, in the DFT code, 2 runs (81 atoms): 974 to 2,003 s each on 16 vCPUs (AMD EPYC, Intel Xeon).", "r²SCAN+rVV10 points that settle a saddle, and its search for lower states, in the DFT code, 2 runs (81 atoms): 1,262 to 3,694 s each on 16 vCPUs (Intel Xeon).", "r²SCAN+rVV10 single point of a clean slab, with the search for lower states, in the DFT code (80 atoms): 640 s on 16 vCPUs (AMD EPYC).", "r²SCAN+rVV10 states of a free atom in the DFT code (1 atoms): 152 s on 8 vCPUs (AMD EPYC).", "r²SCAN+rVV10 single points for the adatom's vibrations in the DFT code, 2 runs (81 atoms): 1,185 to 1,596 s each on 16 vCPUs (AMD EPYC, Intel Xeon).", "PBEsol relaxation of a bulk metal in the DFT code (1 atoms): 7 s on 8 vCPUs (AMD EPYC).", "PBEsol relaxation of a clean slab, 2 runs (80 atoms): 22 to 308 s each on 16 vCPUs (AMD EPYC).", "PBEsol single point of a clean slab, with the search for lower states, in the DFT code (80 atoms): 300 s on 16 vCPUs (AMD EPYC).", "PBEsol states of a free atom in the DFT code (1 atoms): 26 s on 8 vCPUs (AMD EPYC).", "PBEsol points that settle a minimum, and its search for lower states, in the DFT code (81 atoms): 548 s on 16 vCPUs (AMD EPYC).", "PBEsol points that settle a saddle, and its search for lower states, in the DFT code, 2 runs (81 atoms): 954 to 1,269 s each on 16 vCPUs (AMD EPYC, Intel Xeon).", "RPBE relaxation of a bulk metal in the DFT code (1 atoms): 6 s on 8 vCPUs (AMD EPYC).", "RPBE relaxation of a clean slab, 2 runs (80 atoms): 18 to 238 s each on 16 vCPUs (AMD EPYC).", "RPBE single point of a clean slab, with the search for lower states, in the DFT code (80 atoms): 323 s on 16 vCPUs (AMD EPYC).", "RPBE states of a free atom in the DFT code (1 atoms): 30 s on 8 vCPUs (AMD EPYC).", "RPBE points that settle a minimum, and its search for lower states, in the DFT code (81 atoms): 3,458 s on 16 vCPUs (Intel Xeon).", "RPBE points that settle a saddle, and its search for lower states, in the DFT code, 2 runs (81 atoms): 739 to 1,730 s each on 16 vCPUs (Intel Xeon, Intel Xeon 6975P-C)."]}